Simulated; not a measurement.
{"material": "amorphous SiO₂/largely crystalline HfO₂ with an oxide layer of 75% Ba and 25% Tb", "family": "dipole layers between amorphous silica and largely crystalline hafnia", "design": {"dopant": "Tb", "codopant": "Ba", "share": 75}, "added_cations_1e14_per_cm2": {"Ba": 5.44, "Tb": 1.81}, "method": "Learned potentials made this structure. NEP89 quenched the two films, and PET-MAD relaxed them, and then, with every mass set to 25 u, melted the middle of the stack at 5000 K, held it at 3200 K for 4.5 ps, cooled it to 1400 K in 9 ps and then to 100 K, and relaxed it. r²SCAN in our DFT code at 500 eV (PAW, Γ point, dipole correction) then relaxed it for up to 12 steps, towards 0.12 eV/Å. Atoms tagged 0 stayed where the potentials put them, and those tagged 2 moved as one body. The undoped stacks' and crystalline oxides' values were calculated beforehand in our DFT code, with the same PAW files. A threshold shift is the vacuum step of a blank, which is the same stack with a layer of HfO₂, less this stack's. The learned potential is poor for open 4f shells, so it melted Y in place of Tb, and only the DFT relaxation tells the two apart. There Tb is trivalent, with its 4f electrons held in the core, so their levels are left out of the gap.", "check_against_measurements": "This method missed its check: for six elements, differences between mean shifts were 0.32 V off, where 0.25 was allowed and predicting no change gives 0.44. That supports a large change's direction, and not its size. The other quantities are unchecked. No measured shift was compared for Ba. No measured shift was compared for Tb.", "limits": "There is no silicon channel, gate metal or fixed charge, and the layer was put at the interface by hand. The potentials have no explicit long-range electrostatics. PET-MAD's energies favour large dipoles more than r²SCAN's do, so it probably exaggerates differences between layers. The slab's free faces can set its gap. The melt's height is fixed by an assumed volume for each oxide, which the added thickness mostly repeats.", "note": "This is one small glass. Its step scatters from glass to glass by 0.6 to 1.2 V, depending on the layer, so only the mean of many is a prediction. A state's shares are as our DFT code divides it among the atoms, and another division would give other shares.", "caution": "Some of these results are doubtful; see the notes after them.", "zero_of_the_shifts": "The blank only adds HfO₂ to HfO₂, which should shift nothing, yet its vacuum step lies 0.26 ± 0.05 V from that of the stack with no layer, for an unknown cause. So the zero of these shifts is unsure by about that much, and those from the blank were mostly more negative than the measured ones.", "threshold_shift_of_all_cells_V": {"mean": -1.059, "standard_error": 0.084, "cells": 127, "mean_from_the_stack_with_no_layer": -0.798}, "r2SCAN": {"vacuum_step_hafnia_less_silica_eV": -0.582, "slab_gap_eV": 4.056, "highest_filled_state_shares": {"Si": 0.0, "O": 0.94, "Hf": 0.03, "Ba": 0.02, "Tb": 0.01}, "lowest_empty_state_shares": {"Si": 0.05, "O": 0.51, "Hf": 0.02, "Ba": 0.39, "Tb": 0.03}, "threshold_shift_V": -1.26, "largest_force_left_eV_per_angstrom": 0.098, "dopants": {"Ba": {"effective_coordination_number": 4.76, "oxygen_bond_angstrom": 2.688, "share_of_its_oxygens_on_Si": 0.78, "share_of_its_oxygens_on_Hf": 0.35}, "Tb": {"effective_coordination_number": 5.8, "oxygen_bond_angstrom": 2.286, "share_of_its_oxygens_on_Si": 0.46, "share_of_its_oxygens_on_Hf": 0.69}}, "Si_O_Si_bridges": 40, "oxygens_on_one_Si": 16, "O_O_bonds": 0}, "structure_from_the_learned_potentials": {"cell_angstrom": [10.5, 10.5, 30.0], "elements": "Si O O O O Si Si O O O Si O Si O O Si Si O Si Si O O O O O O O Si O O Si O O O O O O O Si O Si Si O O Si O Si O O O O Si O O O O Si O O O Si O O Si O O Si O O Si Si Si O O O O Hf O O Hf Hf O O O O O Hf O O O O O Hf O O O Hf O O O O O O Hf O O Hf Hf Hf O O O O O Hf O O Hf Hf Hf O O Hf O O Hf O O O O Hf Hf O O Hf O Hf O Hf Hf O Hf Hf O Ba O O O Ba Ba Ba Ba Tb O O Ba O O O O Tb", "tags": "11111010010010001101010101001101001111001001101010010010000111100101101111211121121112111212112221221111212212122111111222222121212211222212222211111111111111111", "positions_angstrom": [[9.35, 1.97, 17.665], [4.93, 7.317, 12.185], [2.198, 7.849, 14.597], [8.798, 9.341, 12.75], [8.179, 2.509, 18.679], [1.683, 9.349, 6.076], [9.252, 6.709, 9.784], [3.358, 4.165, 8.672], [4.925, 0.256, 5.834], [8.703, 7.777, 10.844], [9.61, 0.079, 6.26], [5.833, 0.377, 8.3], [3.632, 2.092, 11.661], [0.012, 7.313, 8.952], [5.95, 8.423, 5.504], [5.747, 9.278, 8.57], [8.752, 2.247, 10.145], [6.742, 4.015, 17.024], [7.364, 8.308, 6.348], [5.299, 4.044, 16.18], [2.105, 6.207, 7.919], [2.668, 3.243, 12.245], [8.967, 1.576, 6.082], [9.257, 1.226, 13.455], [4.511, 8.769, 7.625], [5.298, 8.847, 10.076], [7.072, 8.589, 7.932], [4.584, 9.181, 6.031], [9.116, 0.722, 10.804], [3.123, 0.562, 11.984], [1.116, 0.447, 8.381], [5.436, 4.973, 14.862], [8.209, 4.13, 6.772], [3.106, 8.949, 5.353], [7.89, 6.825, 13.277], [2.026, 5.537, 13.469], [7.612, 2.841, 11.073], [5.077, 2.357, 12.238], [8.014, 2.541, 7.004], [8.266, 6.064, 8.673], [8.965, 7.69, 12.499], [0.682, 6.831, 7.548], [0.907, 7.991, 6.469], [0.708, 10.16, 12.261], [4.18, 7.799, 10.879], [1.533, 2.036, 8.366], [9.675, 0.221, 12.313], [8.243, 2.182, 8.576], [1.515, 5.012, 10.272], [2.145, 10.183, 7.388], [6.48, 2.259, 6.597], [2.021, 10.056, 11.318], [10.131, 0.107, 7.818], [10.202, 5.732, 6.892], [5.048, 2.415, 15.865], [7.892, 6.78, 6.179], [8.597, 5.654, 7.123], [3.987, 2.076, 7.406], [8.492, 9.428, 5.941], [9.53, 5.468, 10.777], [1.677, 3.953, 13.305], [3.758, 6.494, 9.954], [10.182, 3.037, 10.102], [5.31, 1.259, 7.038], [0.48, 10.253, 5.382], [3.604, 2.046, 10.029], [3.064, 2.584, 8.604], [1.428, 10.429, 9.863], [2.802, 8.64, 11.17], [2.675, 5.5, 9.239], [1.094, 6.768, 14.093], [0.17, 4.35, 10.889], [5.437, 2.926, 18.964], [3.978, 4.402, 17.12], [1.99, 9.307, 22.833], [5.364, 0.34, 18.932], [7.108, 9.344, 19.129], [5.509, 8.208, 18.921], [8.988, 9.307, 22.832], [3.746, 9.374, 19.021], [1.984, 6.884, 20.555], [3.74, 8.981, 24.646], [3.669, 5.467, 20.942], [2.088, 0.311, 18.955], [0.195, 0.23, 20.961], [1.986, 1.335, 22.632], [0.391, 4.321, 19.206], [0.09, 2.78, 20.476], [2.104, 3.066, 18.953], [5.489, 4.056, 22.832], [7.208, 2.788, 20.849], [8.99, 4.059, 22.835], [5.474, 6.894, 20.548], [7.198, 9.983, 17.239], [3.739, 1.288, 24.586], [0.238, 6.54, 24.597], [3.741, 10.42, 23.115], [0.31, 5.44, 20.962], [7.24, 6.539, 24.591], [1.99, 4.059, 22.83], [0.206, 7.962, 20.723], [7.347, 0.183, 20.748], [3.734, 8.004, 20.666], [5.39, 1.611, 20.562], [0.242, 3.729, 24.645], [7.233, 7.93, 20.758], [5.489, 7.835, 24.222], [0.238, 10.422, 23.116], [7.117, 4.248, 19.28], [7.238, 3.73, 24.647], [3.734, 0.237, 20.977], [0.238, 8.983, 24.645], [8.987, 1.336, 22.635], [7.26, 5.449, 20.982], [3.781, 4.265, 19.219], [5.507, 5.501, 19.103], [3.733, 2.776, 20.776], [8.915, 1.603, 20.575], [8.967, 6.864, 20.496], [8.988, 7.836, 24.222], [8.99, 6.587, 22.638], [3.741, 6.539, 24.594], [5.489, 2.584, 24.221], [5.487, 1.334, 22.635], [0.239, 1.289, 24.588], [2.02, 1.596, 20.493], [7.237, 8.98, 24.646], [1.937, 8.24, 18.995], [5.487, 6.582, 22.638], [8.951, 8.426, 18.991], [8.989, 2.584, 24.221], [1.988, 7.836, 24.226], [9.003, 5.284, 19.037], [0.398, 9.234, 17.131], [0.24, 5.174, 23.123], [5.49, 9.306, 22.83], [3.74, 5.173, 23.121], [7.24, 1.288, 24.593], [0.287, 9.46, 19.183], [7.24, 5.171, 23.12], [1.988, 6.587, 22.641], [1.989, 2.584, 24.218], [7.24, 10.422, 23.119], [3.739, 3.73, 24.646], [6.226, 4.854, 12.242], [9.707, 0.723, 18.661], [3.581, 8.913, 17.074], [0.014, 7.317, 12.954], [4.759, 7.453, 14.76], [9.033, 9.595, 15.545], [2.488, 1.976, 16.573], [9.339, 3.812, 14.901], [6.436, 1.574, 17.26], [0.325, 6.315, 15.448], [0.242, 4.005, 12.471], [6.544, 0.493, 11.816], [8.629, 1.627, 16.286], [1.401, 3.181, 14.656], [1.949, 5.636, 18.866], [10.425, 3.148, 17.457], [1.764, 7.673, 16.823]]}, "structure_after_r2SCAN": {"cell_angstrom": [10.5, 10.5, 30.0], "elements": "Si O O O O Si Si O O O Si O Si O O Si Si O Si Si O O O O O O O Si O O Si O O O O O O O Si O Si Si O O Si O Si O O O O Si O O O O Si O O O Si O O Si O O Si O O Si Si Si O O O O Hf O O Hf Hf O O O O O Hf O O O O O Hf O O O Hf O O O O O O Hf O O Hf Hf Hf O O O O O Hf O O Hf Hf Hf O O Hf O O Hf O O O O Hf Hf O O Hf O Hf O Hf Hf O Hf Hf O Ba O O O Ba Ba Ba Ba Tb O O Ba O O O O Tb", "tags": "11111010010010001101010101001101001111001001101010010010000111100101101111211121121112111212112221221111212212122111111222222121212211222212222211111111111111111", "positions_angstrom": [[9.296, 1.952, 17.438], [4.926, 7.356, 12.186], [2.178, 7.898, 14.461], [8.749, 9.392, 12.675], [8.128, 2.495, 18.448], [1.683, 9.349, 6.076], [9.238, 6.731, 9.773], [3.358, 4.165, 8.672], [4.925, 0.256, 5.834], [8.634, 7.813, 10.781], [9.61, 0.079, 6.26], [5.833, 0.377, 8.3], [3.622, 2.11, 11.645], [0.012, 7.313, 8.952], [5.95, 8.423, 5.504], [5.747, 9.278, 8.57], [8.759, 2.275, 10.129], [6.704, 4.02, 16.78], [7.364, 8.308, 6.348], [5.252, 4.046, 15.954], [2.105, 6.207, 7.919], [2.681, 3.305, 12.164], [8.967, 1.576, 6.082], [9.296, 1.275, 13.392], [4.511, 8.769, 7.625], [5.296, 8.849, 10.069], [7.072, 8.589, 7.932], [4.584, 9.181, 6.031], [9.138, 0.755, 10.757], [3.061, 0.608, 11.999], [1.116, 0.447, 8.381], [5.382, 5.008, 14.665], [8.209, 4.13, 6.772], [3.106, 8.949, 5.353], [7.883, 6.89, 13.25], [2.016, 5.619, 13.262], [7.621, 2.868, 11.056], [5.068, 2.349, 12.228], [8.014, 2.541, 7.004], [8.266, 6.064, 8.673], [8.93, 7.743, 12.428], [0.682, 6.831, 7.548], [0.907, 7.991, 6.469], [0.685, 10.143, 12.243], [4.173, 7.814, 10.88], [1.533, 2.036, 8.366], [9.672, 0.248, 12.268], [8.243, 2.182, 8.576], [1.494, 5.029, 10.237], [2.145, 10.183, 7.388], [6.48, 2.259, 6.597], [2.004, 10.068, 11.316], [10.131, 0.107, 7.818], [10.202, 5.732, 6.892], [5.004, 2.423, 15.616], [7.892, 6.78, 6.179], [8.597, 5.654, 7.123], [3.987, 2.076, 7.406], [8.492, 9.428, 5.941], [9.518, 5.508, 10.781], [1.687, 4.028, 13.218], [3.753, 6.497, 9.961], [10.172, 3.084, 10.04], [5.31, 1.259, 7.038], [0.48, 10.253, 5.382], [3.622, 2.025, 10.012], [3.064, 2.584, 8.604], [1.418, 10.435, 9.859], [2.81, 8.673, 11.149], [2.675, 5.5, 9.239], [1.09, 6.83, 13.919], [0.15, 4.38, 10.853], [5.403, 2.914, 18.717], [3.94, 4.408, 16.894], [1.948, 9.302, 22.59], [5.344, 0.325, 18.704], [7.065, 9.332, 18.898], [5.476, 8.193, 18.704], [8.947, 9.302, 22.588], [3.715, 9.363, 18.836], [1.946, 6.868, 20.329], [3.699, 8.976, 24.402], [3.614, 5.453, 20.689], [2.057, 0.324, 18.71], [0.168, 0.231, 20.719], [1.944, 1.329, 22.388], [0.356, 4.32, 18.958], [0.039, 2.774, 20.222], [2.061, 3.074, 18.721], [5.448, 4.05, 22.588], [7.167, 2.8, 20.617], [8.948, 4.054, 22.592], [5.446, 6.88, 20.316], [7.109, 9.91, 16.978], [3.697, 1.283, 24.342], [0.197, 6.535, 24.353], [3.699, 10.415, 22.872], [0.28, 5.425, 20.713], [7.198, 6.534, 24.348], [1.949, 4.054, 22.587], [0.154, 7.948, 20.503], [7.315, 0.184, 20.51], [3.711, 7.99, 20.462], [5.359, 1.609, 20.324], [0.2, 3.724, 24.402], [7.196, 7.938, 20.53], [5.447, 7.829, 23.978], [0.197, 10.417, 22.873], [7.08, 4.251, 19.03], [7.196, 3.724, 24.404], [3.694, 0.23, 20.728], [0.197, 8.977, 24.401], [8.945, 1.33, 22.392], [7.223, 5.453, 20.732], [3.753, 4.248, 18.976], [5.47, 5.493, 18.864], [3.699, 2.768, 20.529], [8.866, 1.611, 20.343], [8.922, 6.86, 20.253], [8.947, 7.83, 23.979], [8.949, 6.581, 22.394], [3.699, 6.534, 24.35], [5.447, 2.578, 23.978], [5.445, 1.329, 22.392], [0.197, 1.284, 24.345], [1.973, 1.598, 20.249], [7.196, 8.975, 24.403], [1.915, 8.266, 18.833], [5.445, 6.577, 22.395], [8.91, 8.408, 18.75], [8.948, 2.578, 23.978], [1.947, 7.831, 23.982], [8.964, 5.278, 18.782], [0.398, 9.181, 16.949], [0.198, 5.169, 22.879], [5.449, 9.3, 22.586], [3.699, 5.167, 22.877], [7.198, 1.283, 24.349], [0.247, 9.447, 18.978], [7.198, 5.166, 22.876], [1.946, 6.581, 22.397], [1.948, 2.579, 23.974], [7.199, 10.417, 22.875], [3.698, 3.725, 24.402], [6.158, 4.891, 12.182], [9.652, 0.697, 18.418], [3.561, 8.862, 16.894], [-0.001, 7.388, 12.797], [4.784, 7.52, 14.783], [9.024, 9.537, 15.432], [2.454, 1.891, 16.354], [9.3, 3.91, 14.792], [6.396, 1.559, 17.015], [0.302, 6.321, 15.244], [0.234, 4.002, 12.418], [6.545, 0.526, 11.723], [8.56, 1.604, 16.072], [1.429, 3.308, 14.593], [1.883, 5.666, 18.585], [10.37, 3.128, 17.236], [1.744, 7.571, 16.684]]}, "notes_on_the_results": {"known_limit": "Where our DFT code holds a lanthanide's 4f shell in the core, it uses pslibrary's PAW files with an added f projector. That projector was set by agreement with VASP, so a repeat in VASP isn't wholly independent. "}, "run_times": ["melt and quench of 2 cells with the learned potential PET-MAD, 64 runs (161 atoms): 2,252 to 5,806 s each on 4 vCPUs (AMD EPYC, Intel Xeon).", "r²SCAN relaxation in our DFT code, 127 runs (161 atoms): 147 to 1,047 s each on 16 vCPUs (AMD EPYC, Intel Xeon).", "HSE06 single point in our DFT code, 4 runs (161 atoms): 501 to 868 s each on 16 vCPUs (AMD EPYC, Intel Xeon)."]}